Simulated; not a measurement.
{"formula": "CsBrF4", "space_group": "Immm", "property": "lattice thermal conductivity", "of": {"temperature_K": 300}, "method": {"name": "the phonons' Boltzmann equation by relaxation times, with three-phonon and isotope scattering, and wave-like tunnelling between branches, on forces from r²SCAN", "program": "The DFT code and phono3py 4.13, with our own scripts for the force constants", "known_error": "In our tests near 300 K, some in PBEsol, crystals that were too anharmonic for this method or had imaginary modes came out at 0.3 to 4 times the measured value."}, "notes": ["The crystal is taken as perfectly ordered, and any mixing of its elements on one kind of site, as in a solid solution, would usually lower the conductivity, and greatly if their masses differ widely.", "An element's sites are numbered in the order in which the structure lists them.", "Wavevectors q are in the reciprocal axes of the conventional cell.", "The remaining notes are on the crystal's structure and ground state.", "The gap of a halide in r²SCAN is typically 25 to 35% too narrow, by our tests."], "caution": "Some of these results are doubtful; see the notes after them.", "structure": {"cell": {"a": 5.538, "b": 6.924, "c": 12.302}, "sites": [["Cs", "4i", 0, 0, 0.2164], ["Br", "2b", 0, 0.5, 0.5], ["Br", "2d", 0.5, 0, 0.5], ["F", "4g", 0, 0.2247, 0], ["F", "4j", 0.5, 0, 0.3436], ["F", "8l", 0, 0.308, 0.3881]], "relaxed_in": "r²SCAN", "starting_structure": "a calculated one from the Materials Project"}, "values": {"conductivity_W_per_m_K": null}, "ground_state": {"method": "r²SCAN", "program": "dft", "energy_above_hull_meV_per_atom": 0, "magnetic_order": "none"}, "notes_on_the_results": {"notes": ["The conductivity isn't settled, since the fitted force constants give imaginary phonons, among them one of 8i cm⁻¹ at q = (0, 1/6, 0) (in the Brillouin zone of Immm), moving the atoms mostly along c, with 47% of its kinetic energy on Cs, 31% on F (13% on F3) and 22% on Br (13% on Br1), which may be the fit's error or a real instability.", "With the imaginary modes simply left out, phono3py gives 0.75 W/(m K) at 300 K, as a mean over directions, with principal values from 0.64 to 0.85. That is by relaxation times and tunnelling, and without four-phonon scattering. It may be far off, and counts as no value. In our test in DFT, five real crystals with modes of up to 110i cm⁻¹ came out at 0.3 to 1.9 times their measured conductivities.", "A separate calculation of its harmonic spectrum, by frozen waves, found no imaginary mode at its own wavevectors."]}, "run_times": {"this_property": ["Drawing of randomly displaced supercells: 1 s on 4 vCPUs (Intel Xeon).", "r²SCAN single point, 58 runs: from 6 s (60 atoms, 4 k-points) to 12 s (36 atoms, 18 k-points) on 16 vCPUs (AMD EPYC), summing to 8.4 min.", "r²SCAN single point, 64 runs: from 10 s (36 atoms, 4 k-points) to 20 s (36 atoms, 2×2×2 k-mesh) on 4 vCPUs (AMD EPYC), summing to 16 min.", "r²SCAN DFPT permittivity and Born charges with their ground state (12 atoms, 48 k-points, further k-points of its own for the field's response): 10 s on 16 vCPUs (AMD EPYC).", "phono3py, harmonic phonons, after a fit of force constants to given forces (12 atoms, 630 q-points): 51 s on 16 vCPUs (Intel Xeon).", "phono3py, phonon Boltzmann transport by relaxation times with three-phonon scattering, after a fit of force constants to given forces (12 atoms, 630 q-points): 2.2 min on 16 vCPUs (Intel Xeon).", "Together these used 4.2 vCPU-hours."]}}